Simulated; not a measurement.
{"formula": "Re4Si7", "space_group": "Cm", "property": "the gap, split-off energies, and Rashba and valley splittings of an insulator", "method": {"name": "a study of the band edges with spin–orbit coupling, starting from the crystal as relaxed in HSE06", "program": "dft", "settings": {"functional": "r2SCAN"}, "run_in": "r²SCAN with spin–orbit coupling", "as_run": ["The DFT code calculated the crystal again in r²SCAN with spin–orbit coupling, self-consistently and with no atom moved."], "in_general": "The DFT code finds the band edges self-consistently with spin–orbit coupling, on the ground state's structure. A Rashba or other linear coefficient is half the slope at which the spins' branches part, from where time reversal joins them. In r²SCAN, split-off energies lie typically 5% under the measurements in Carrier and Wei (arXiv:cond-mat/0403409). One giant Rashba splitting matches Sakano's photoemission (arXiv:1205.3005). The gaps are too narrow. The DFT code gives the levels and spins. Our own scripts take their differences and slopes, and take the crystal field out of a split-off energy by Hopfield's model.", "caveats": ["The semiconductor called ReSi₂ lacks an eighth of that Si. This is Re₄Si₇, with those vacancies ordered."]}, "notes": ["The DFT code calculated the crystal again in r²SCAN with spin–orbit coupling, self-consistently and with no atom moved."], "values": {"band_gap_with_spin–orbit_coupling_in_r²SCAN_in_eV": 0, "split-off_energy_of_the_valence_edge_in_r²SCAN_in_eV": null, "spin_splitting_at_the_valence_edge_in_r²SCAN_in_meV": null, "linear_coefficient_of_the_valence_edge's_spin_splitting_in_r²SCAN_in_eV_Å": null, "share_of_Rashba's_pattern_in_the_valence_edge's_spins_in_r²SCAN_in_%": null, "share_of_the_valence_edge's_spins_on_one_axis_in_r²SCAN_in_%": null, "overall_share_of_the_valence_edge's_spins_on_one_axis_in_r²SCAN_in_%": null, "split-off_energy_of_the_conduction_edge_in_r²SCAN_in_eV": null, "spin_splitting_at_the_conduction_edge_in_r²SCAN_in_meV": null, "linear_coefficient_of_the_conduction_edge's_spin_splitting_in_r²SCAN_in_eV_Å": null, "share_of_Rashba's_pattern_in_the_conduction_edge's_spins_in_r²SCAN_in_%": null, "share_of_the_conduction_edge's_spins_on_one_axis_in_r²SCAN_in_%": null, "overall_share_of_the_conduction_edge's_spins_on_one_axis_in_r²SCAN_in_%": null, "valley_splitting_of_the_valence_edge_in_r²SCAN_in_meV": null}, "structure": {"cell": {"a": 23.096, "b": 3.127, "c": 8.272, "beta": 92.85}, "sites": [["Re", "2a", 0, 0, 0], ["Re", "2a", 0.1163, 0, 0.8598], ["Re", "2a", 0.2458, 0, 0.7404], ["Re", "2a", 0.3711, 0, 0.6075], ["Re", "2a", 0.4971, 0, 0.4789], ["Re", "2a", 0.622, 0, 0.3697], ["Re", "2a", 0.7459, 0, 0.2569], ["Re", "2a", 0.8704, 0, 0.115], ["Si", "2a", 0.038, 0, 0.2848], ["Si", "2a", 0.0779, 0, 0.5743], ["Si", "2a", 0.1742, 0, 0.1255], ["Si", "2a", 0.203, 0, 0.4498], ["Si", "2a", 0.3284, 0, 0.3122], ["Si", "2a", 0.3428, 0, 0.8921], ["Si", "2a", 0.4524, 0, 0.184], ["Si", "2a", 0.5306, 0, 0.78], ["Si", "2a", 0.5823, 0, 0.0732], ["Si", "2a", 0.6639, 0, 0.6782], ["Si", "2a", 0.7607, 0, 0.971], ["Si", "2a", 0.7896, 0, 0.5466], ["Si", "2a", 0.9156, 0, 0.4161], ["Si", "2a", 0.9256, 0, 0.7887]], "relaxed_in": "HSE06", "starting_structure": "a calculated one from the Materials Project"}, "notes_on_the_results": {"notes": ["Band gap with the coupling: none, or under 0.05 eV, against none without it. So the crystal has no band edges to tell of in this functional."]}, "run_times": {"this_calculation": ["r²SCAN single point (22 atoms, 40 k-points): 24 s on 4 vCPUs (Intel Xeon).", "r²SCAN+SOC single point with band energies (22 atoms, 144 k-points, with a search for the band edges over many further k-points): 2.6 min on 16 vCPUs (AMD EPYC).", "Together these used 44 vCPU-minutes."]}}